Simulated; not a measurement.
{"formula": "AuSnAs2", "space_group": "C2/m", "property": "plasma frequency and Fermi velocity", "method": {"name": "r²SCAN", "program": "The DFT code and BoltzTraP2 26.3.1", "known_error": "In our tests on 28 metals, its plasma frequencies missed the measured ones by 13% in the median and were mostly too high, most of all in the magnets Fe and FeSn, at 1.7 and 2.6 times the measured."}, "notes": ["BoltzTraP2 interpolated the bands from 706 irreducible k-points. The sums over the Fermi surface are at 300 K, without spin–orbit coupling. The plasma frequency is Drude's, unscreened. All electrons are taken to have one mean free path λ, which isn't calculated. Correlations that make electrons heavier are left out."], "structure": {"cell": {"a": 11.521, "b": 3.659, "c": 4.52, "beta": 108.84}, "sites": [["Au", "2a", 0, 0, 0], ["Sn", "2d", 0, 0.5, 0.5], ["As", "4i", 0.2338, 0, 0.1657]], "relaxed_in": "r²SCAN", "starting_structure": "a calculated one from the Alexandria database"}, "values": {"plasma_frequency_eV": 5.89, "rms_fermi_velocity_1e5_m_per_s": 10.3, "resistivity_times_mean_free_path_1e-16_ohm_m2": 15.6, "lowest_plasma_frequency_eV": 4.73, "highest_plasma_frequency_eV": 6.74, "resistivity_times_mean_free_path_along_best_axis_1e-16_ohm_m2": 12.8, "resistivity_times_mean_free_path_along_worst_axis_1e-16_ohm_m2": 20.3}, "ground_state": {"method": "r²SCAN", "program": "dft", "energy_above_hull_meV_per_atom": 11, "magnetic_order": "none"}, "notes_on_the_results": {"notes": ["The plasma frequency is 6.74 eV at 5° from c, 6.03 along b and 4.73 at 5° from the normal to the bc plane, with a root mean square of 5.89. On their own k-mesh, these sums have 0.28 states per eV and atom at the Fermi level.", "The resistivity times λ is 12.8 × 10⁻¹⁶ Ω m² at 6° from c, 15.6 along b and 20.3 at 6° from the normal to the bc plane, with a harmonic mean of 15.6."]}, "run_times": {"this_property": ["r²SCAN single point with band energies, 2 runs (4 atoms, 540 k-points): 15 s (bands at 221 k-points) and 21 s (bands at 320 k-points) on 4 vCPUs (AMD EPYC).", "r²SCAN single point with band energies (4 atoms, 540 k-points, bands at 706 k-points): 10 s on 16 vCPUs (AMD EPYC).", "BoltzTraP2, band interpolation and Boltzmann transport, 2 runs (4 atoms, 3 bands): 10 s (221 irreducible k-points) and 10 s (706 irreducible k-points) on 4 vCPUs (AMD EPYC).", "Together these used 6.4 vCPU-minutes."]}}